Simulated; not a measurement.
{"formula": "FrBi4F13", "space_group": "I-4", "property": "spin–orbit splittings at the band edges", "method": {"name": "r²SCAN with spin–orbit coupling", "program": "dft", "known_error": "In our tests on 11 semiconductors with no atom heavier than tellurium, r²SCAN's split-off energies were typically 5% under the measured ones (in Carrier and Wei, arXiv:cond-mat/0403409), while its gaps are usually too narrow, and its spin splittings have had only one test against measurement (Sakano et al., arXiv:1205.3005)."}, "notes": ["The bands, and so the gap, were made self-consistent with spin–orbit coupling, with no atom moved.", "Coordinates of k are in the reciprocal axes of the conventional cell.", "The remaining notes are on the crystal's structure and ground state.", "Nearly all the compounds of Fr from which the hull is built are copies of like elements' compounds, so a missing competing phase is likelier than usual.", "Without spin–orbit coupling, the gap in r²SCAN of a compound of Pb, Bi or Po can be far wider than the real one, as it is in PbTe and Bi₂Te₃.", "With spin–orbit coupling a gap in r²SCAN is usually too narrow, so it needn't be nearer the real one than the gap without."], "structure": {"cell": {"a": 9.354, "c": 6.636}, "sites": [["Fr", "2a", 0, 0, 0], ["Bi", "8g", 0.0393, 0.3062, 0.4996], ["F", "2c", 0, 0.5, 0.25], ["F", "8g", 0.0575, 0.3604, 0.893], ["F", "8g", 0.0961, 0.8527, 0.6409], ["F", "8g", 0.1171, 0.749, 0.276]], "relaxed_in": "r²SCAN", "starting_structure": "a guess, made by putting other elements into another crystal's structure, with its cell estimated from like compounds, by learned potentials and a fit to DFT's volumes"}, "values": {"r²SCAN_gap_without_the_coupling_eV": 5.56, "r²SCAN_gap_with_the_coupling_eV": 4.82, "valence_top_at": "near k = (0.21, 0.25, 0)", "conduction_bottom_at": "near k = (0.05, 0.07, 0.6)", "valence_spin_splitting_meV": 23, "conduction_spin_splitting_meV": 14}, "ground_state": {"method": "r²SCAN", "program": "dft", "energy_above_hull_meV_per_atom": 15, "magnetic_order": "none"}, "notes_on_the_results": {"notes": ["Without the coupling, neither edge is a threefold level that lies clear of the other bands, so no split-off energy is given.", "Spins at the valence edge: the band's two branches lie 23 meV apart. The edge is a valley away from the k-points at which time reversal makes them meet, so it has no linear coefficient. Of such points the band comes nearest to the edge at Γ, 14 meV lower, near which its branches part by 2αk, with α of 0.07 eV Å across [0 0 1] and next to nothing along it.", "Spins at the conduction edge: the band's two branches lie 14 meV apart. The edge is a valley away from the k-points at which time reversal makes them meet, so it has no linear coefficient. Of such points the band comes nearest to the edge at the zone-boundary point k = (0.5, 0, 0.5), 57 meV higher, near which its branches part by 2αk, with α of 0.31 eV Å roughly along [1 3 1], 0.20 roughly along [0 0 1], and 0.06 at right angles to both."]}, "run_times": {"this_property": ["r²SCAN+SOC single point with band energies (18 atoms, 32 k-points, with a search for the band edges over many further k-points): 12 min on 16 vCPUs (Intel Xeon)."]}}